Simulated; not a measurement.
{"formula": "YAu3In", "space_group": "Pmmn", "property": "plasma frequency and Fermi velocity", "method": {"name": "r²SCAN", "program": "The DFT code and BoltzTraP2 26.3.1", "known_error": "In our tests on 28 metals, its plasma frequencies missed the measured ones by 13% in the median and were mostly too high, most of all in the magnets Fe and FeSn, at 1.7 and 2.6 times the measured."}, "notes": ["BoltzTraP2 interpolated the bands from 1130 irreducible k-points. The sums over the Fermi surface are at 300 K, without spin–orbit coupling. The plasma frequency is Drude's, unscreened. All electrons are taken to have one mean free path λ, which isn't calculated. Correlations that make electrons heavier are left out."], "values": {"plasma_frequency_eV": 4.72, "rms_fermi_velocity_1e5_m_per_s": 6.97, "resistivity_times_mean_free_path_1e-16_ohm_m2": 16.5, "lowest_plasma_frequency_eV": 4.45, "highest_plasma_frequency_eV": 5.07, "resistivity_times_mean_free_path_along_best_axis_1e-16_ohm_m2": 14.0, "resistivity_times_mean_free_path_along_worst_axis_1e-16_ohm_m2": 19.1}, "structure": {"origin_choice": 2, "cell": {"a": 4.776, "b": 6.461, "c": 6.826}, "sites": [["Y", "2a", 0.25, 0.25, 0.1928], ["Au", "2b", 0.25, 0.75, 0.0582], ["Au", "4e", 0.25, 0.0387, 0.746], ["In", "2b", 0.25, 0.75, 0.4492]], "relaxed_in": "r²SCAN", "starting_structure": "a calculated one from the Alexandria database"}, "ground_state": {"method": "r²SCAN", "program": "dft", "energy_above_hull_meV_per_atom": 73, "magnetic_order": "none"}, "notes_on_the_results": {"notes": ["The plasma frequency is 5.07 eV along a, 4.62 along b and 4.45 along c, with a root mean square of 4.72. On their own k-mesh, these sums have 0.37 states per eV and atom at the Fermi level.", "The resistivity times λ is 14.0 × 10⁻¹⁶ Ω m² along a, 17.4 along b and 19.1 along c, with a harmonic mean of 16.5."]}, "run_times": {"this_property": ["r²SCAN single point with band energies, 8 runs (10 atoms, 210 k-points): from 7 s (bands at 72 k-points) to 20 s (bands at 176 k-points) on 16 vCPUs, summing to 99 s.", "BoltzTraP2, band interpolation and Boltzmann transport, 4 runs (10 atoms): from 8 s (6 bands, 72 irreducible k-points) to 11 s (8 bands, 1,130 irreducible k-points) on 4 vCPUs (Intel Xeon), summing to 35 s.", "Together these used 29 vCPU-minutes."]}}